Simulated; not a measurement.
{"formula": "MgAu2F8", "space_group": "P2_1/c", "property": "orbital make-up of the electronic states", "method": {"name": "r²SCAN, with Löwdin's projections of the states", "program": "our DFT code", "known_error": "In our tests on 61 crystals, our DFT code and VASP agreed within 0.05 eV on a centre and 1 point on a share nine times in ten, but another choice of orbitals often changes a share by 10 to 60% of itself, and typically moves a centre by 0.1 eV, or by 0.3 for an early metal's d and 0.7 for a metal's p."}, "notes": ["Our DFT code projects the states on free atoms' orbitals, made orthogonal by Löwdin's method, and our own script averages over energy, so counts and shares are approximate.", "A shell's centre is the mean energy of the middle 80% of its filled states, over all its element's atoms, and its marks are the means around their 10% and 90% points. Its count includes its share of the bonds, so a formally empty shell has one too.", "What a shell has below the lowest energy that is counted, as in the 2s bands of N, O and F, is left out, so its count can be short.", "Energies are from the valence-band top, and states are counted down to −12 eV. A shell may have gaps between its marks, so its centre is a mean and needn't be a level. Weight in a distant band can pull a mark far out, and the centre too.", "The shares of the highest filled and the lowest empty state are means over any states that are degenerate with them. Those within 0.3 eV can differ, since a flatter band nearby can outweigh that state.", "The rest of the states lies in shells that aren't named, such as most elements' outer s, or in no orbital, as between the atoms. Most metals' empty p shells aren't projected on, so their neighbours' counts and shares take in part of that weight.", "These states are calculated without spin–orbit coupling, which would split Au 5d.", "The remaining notes are on the crystal's structure and ground state.", "In our tests on compounds of Rh, Ir, Pd, Pt or Au with oxygen or a halogen, the gap in r²SCAN was typically 30 to 50% narrower than HSE06's, which may itself be too wide.", "With spin–orbit coupling a gap in r²SCAN is usually too narrow, so it needn't be nearer the real one than the gap without."], "caution": "The crystal's structure or ground state is in some doubt; see the notes after the results.", "values": {"filled_shells": {"Au 5d": {"electrons_per_atom": 8.6, "centre_eV": -2.63, "lower_mark_eV": -5.8, "upper_mark_eV": -0.3}, "F 2p": {"electrons_per_atom": 5.6, "centre_eV": -2.94, "lower_mark_eV": -5.5, "upper_mark_eV": -0.7}}, "shares_within_0.3_eV_of_the_valence_band_top_percent": {"F 2p": 54, "Au 5d": 44, "the rest": 2}, "shares_within_0.3_eV_of_the_conduction_band_bottom_percent": {"Au 5d": 51, "F 2p": 43, "the rest": 6}, "shares_of_the_highest_filled_state_percent": {"F 2p": 50, "Au 5d": 47, "the rest": 3}, "shares_of_the_lowest_empty_state_percent": {"Au 5d": 52, "F 2p": 40, "the rest": 8}}, "structure": {"cell": {"a": 5.494, "b": 5.545, "c": 10.697, "beta": 109.54}, "sites": [["Mg", "2a", 0, 0, 0], ["Au", "4e", 0.3714, 0.2066, 0.336], ["F", "4e", 0.0737, 0.0994, 0.1898], ["F", "4e", 0.167, 0.2111, 0.4551], ["F", "4e", 0.3251, 0.6865, 0.5213], ["F", "4e", 0.4289, 0.6982, 0.2791]], "relaxed_in": "r²SCAN", "starting_structure": "a measured one from the Crystallography Open Database"}, "ground_state": {"method": "r²SCAN", "program": "our DFT code", "energy_above_hull_meV_per_atom": 0, "magnetic_order": "none"}, "notes_on_the_results": {"notes": ["The remaining notes are on the crystal's structure and ground state.", "Learned potentials relaxed some other structures of this formula and put them higher, and DFT didn't calculate them, so one may still be lower."]}, "run_times": {"this_property": ["Our DFT code, r²SCAN single point with density of states (22 atoms, 75 k-points, 660-point k-mesh for the density of states): 26 s on 16 vCPUs (AMD EPYC)."]}}